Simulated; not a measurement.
{"material": "amorphous SiO₂/largely crystalline HfO₂ with an oxide layer of 75% Ca and 25% P", "family": "dipole layers between amorphous silica and largely crystalline hafnia", "design": {"dopant": "P", "codopant": "Ca", "share": 75}, "added_cations_1e14_per_cm2": {"Ca": 5.44, "P": 1.81}, "method": "Learned potentials made this structure. NEP89 quenched the two films, and PET-MAD relaxed them, and then, with every mass set to 25 u, melted the middle of the stack at 5000 K, held it at 3200 K for 4.5 ps, cooled it to 1400 K in 9 ps and then to 100 K, and relaxed it. r²SCAN in our DFT code at 500 eV (PAW, Γ point, dipole correction) then relaxed it for up to 12 steps, towards 0.12 eV/Å. Atoms tagged 0 stayed where the potentials put them, and those tagged 2 moved as one body. The undoped stacks' and crystalline oxides' values were calculated beforehand in our DFT code, with the same PAW files. A threshold shift is the vacuum step of a blank, which is the same stack with a layer of HfO₂, less this stack's. In trials with P alone, no chain of bonds joined the silica to the hafnia in 3 of 16 cells. The shift of such a cell is that of two separate faces with the oxide between them, and not of a bonded gate stack.", "check_against_measurements": {"summary": "This method missed its check against measured shifts twice. At first, against the stack with no layer, only three of La, Al, Y, Mg and Sc had the right sign, where four were asked. The blank was brought in after that, and Ti, Ta, Sr and three lanthanides were tried, the last with Y standing in for them in the melt. Differences between layers were then 0.32 V off (root mean square), where 0.25 was allowed and predicting no change gives 0.44. Against the blank, ten of the 11 shifts were too negative, and two of the three measured as positive weren't reproduced. The most negative shift was about twice the largest reported for it, and for the four new elements with negative measured shifts, differences were no better than predicting none. So the check supports a large change's direction, and not its size. Most measured doses are unknown, and two values are inferred from abstracts. The other elements, and the gap, thickness and energy, are unchecked.", "properties": {"threshold shift": {"bar": "missed, with differences between layers 0.32 V off, where 0.25 was allowed and predicting no change gives 0.44, and two of three measured positive shifts not reproduced", "least_change_taken_as_resolved": "0.75 V"}}}, "limits": "There is no silicon channel, gate metal or fixed charge, and the layer was put at the interface by hand. The potentials have no explicit long-range electrostatics. PET-MAD's energies favour large dipoles more than r²SCAN's do, so it probably exaggerates differences between layers. The slab's free faces can set its gap. The melt's height is fixed by an assumed volume for each oxide, which the added thickness mostly repeats.", "zero_of_the_shifts": "The blank only adds HfO₂ to HfO₂, which should shift nothing, yet its vacuum step lies 0.26 ± 0.05 V from that of the stack with no layer, for an unknown cause. So the zero of these shifts is unsure by about that much, and those from the blank were mostly more negative than the measured ones.", "cells": 128, "threshold_shift_V": {"mean": -0.69, "standard_error": 0.088}, "added_thickness_angstrom": {"mean": 2.47, "standard_error": 0.028}, "slab_gap_r2SCAN_plus_HSE06_opening_eV": {"mean": 4.892, "standard_error": 0.051}, "energy_per_cation_from_crystalline_oxide_eV": {"mean": -0.898, "standard_error": 0.038}, "single_cells_shifts_V": [-0.2, -2.19, -2.17, -1.52, 0.4, 0.05, -0.96, -1.87, -0.32, 0.01, -3.35, -0.86, -1.35, -0.72, 0.75, -0.28, -2.28, -2.06, 0.9, -0.27, -0.58, 0.55, -0.65, 0.92, -0.15, -0.04, -1.18, -0.73, -0.77, -0.06, -1.15, -0.61, -1.66, 0.31, 1.76, -2.83, -1.09, -0.25, 0.22, -0.42, -1.18, 0.08, -1.4, -0.64, -0.39, 0.71, -0.83, 1.79, -1.34, -1.79, 0.01, 0.04, -0.87, -1.45, 0.21, 0.65, -2.3, -1.74, -1.28, -1.51, 0.52, -0.78, 0.94, -2.13, -1.15, -1.9, 0.05, 0.08, -1.04, 0.11, -1.76, 0.86, 0.64, 0.43, -0.29, -1.91, -0.78, -0.39, -0.97, -0.28, -2.32, -0.79, -1.22, -1.46, -0.82, -1.37, 0.61, -0.13, -0.88, -0.58, -1.54, -1.68, -1.01, 0.96, -1.21, -0.34, -1.37, -0.2, -1.95, -1.35, -2.58, -0.83, 0.26, -2.15, -0.81, -0.75, -2.12, -0.82, -0.94, -0.75, -2.38, 0.24, -0.17, -0.01, 0.1, -0.16, -0.38, -0.79, -0.68, -0.6, -0.19, 0.9, 1.59, -1.65, -2.23, 0.26, -0.71, -1.59], "report": "Means over 128 cells, each ± its standard error. Learned potentials melted, quenched and relaxed them, and r²SCAN relaxed their middles further.\nThreshold shift from the blank: −0.69 ± 0.09 V. Single cells scatter by 0.99 V, with quartiles of −1.37, −0.74 and +0.01 V.\nThat is a dipole of −0.25 ± 0.03 D for each added cation, counted positive where the hafnia's side is positive.\nFrom the stack with no layer, the shift would be −0.42 ± 0.08 V. The check against measurements didn't settle which zero is better.\nFormal ionic charges on the same atoms, with no electronic screening, would give −0.68 ± 0.30 V from the blank.\nIn 4 of the cells, HSE06 at fixed atoms moves the shift by −0.02 ± 0.03 V. That isn't included.\nNo measured shift was compared for Ca.\nNo measured shift was compared for P.\nCa: effective coordination number 4.7, with Ca–O bonds of 2.34 Å. Of its oxygens, 44% also bind Si and 54% Hf. Its depths have a standard deviation of 2.0 Å.\nP: effective coordination number 3.9, with P–O bonds of 1.54 Å. Of its oxygens, 13% also bind Si and 51% Hf. Its depths have a standard deviation of 1.3 Å.\nAgainst the stack with no layer, Si–O–Si bridges change by −0.5 ± 0.2 a cell, and oxygens on just one Si by +1.2 ± 0.4. Against the blank, whose HfO₂ itself opens about two bridges, they change by +1.5 ± 0.2 and −2.9 ± 0.3.\nThickness added to the stack with no layer: +2.47 ± 0.03 Å. The melt was held 2.49 Å taller, by an assumed 34.3 Å³ for each added cation with its oxygen, so this thickness mostly repeats an input.\nGap of the whole slab: 4.89 ± 0.05 eV, against 5.09 in the blank. It is r²SCAN's mean of 3.87 eV, plus the 1.03 eV that HSE06 adds in 4 of the cells.\nIn r²SCAN the highest filled state lies 94% on O, with 25% in the two unmelted outer layers. In r²SCAN the lowest empty state lies 49% on O, 39% on Hf, 9% on Si, with 68% in the two unmelted outer layers. A state's shares are as our DFT code divides it among the atoms, and another division would give other shares.\nEnergy to take in a cation from CaO (space group 225, relaxed in r²SCAN in VASP) and P₂O₅ (space group 62, relaxed in r²SCAN in VASP): −0.90 ± 0.04 eV. It includes what the fast quench leaves in the glass.\nIn trials with P alone, no chain of bonds joined the silica to the hafnia in 3 of 16 cells. The shift of such a cell is that of two separate faces with the oxide between them, and not of a bonded gate stack.\nr²SCAN's root mean square force on the melted atoms was 0.22 eV/Å before it relaxed them. The largest force left in a cell has a median of 0.10 eV/Å, and is at most 1.23.", "run_times": ["melt and quench of 2 cells with the learned potential PET-MAD, 64 runs (163 atoms): 2,156 to 5,299 s each on 4 vCPUs (AMD EPYC, Intel Xeon).", "r²SCAN relaxation in our DFT code, 128 runs (163 atoms): 114 to 1,486 s each on 16 vCPUs (AMD EPYC, Intel Xeon).", "HSE06 single point in our DFT code, 4 runs (163 atoms): 415 to 686 s each on 16 vCPUs (AMD EPYC, Intel Xeon)."]}